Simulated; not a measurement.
{"formula": "V2RhPt3", "space_group": "Pmm2", "property": "magnetic ground state among collinear orders", "method": {"name": "r²SCAN", "program": "dft", "known_error": "On metals of V to Ni other than oxides and halides in our tests, it told rightly whether a magnet has a net moment or is an antiferromagnet in 82 of 96, made strong magnets' net moments 14% too large on average, and gave moments to 13 of 22 that have no magnetic order. Its competing phases and elements may have used any of our builds. Put on one zero, their energies agreed within 0.13 meV per atom in nine of ten, but about one magnetic run in fifty ended in another state."}, "notes": ["The moments are spins alone, and a site's is that within a sphere whose radius is about 0.4 of its atom's shortest bond.", "A label such as V1 counts that element's sites, in the structure's order.", "The values with spin–orbit coupling rest on a further run, with no atom moved and the spins started along c. All the others leave it out.", "Plain r²SCAN's moments in the antiferromagnetic metals that we tested were about right where the measured ones are large, but 1 to 2 μB too high where those are about 2 μB or less. Plain r²SCAN also gives moments, small or large, to many metals that have no magnetic order."], "caution": "Some of these results are doubtful; see the notes after them.", "structure": {"cell": {"a": 2.717, "b": 3.75, "c": 8.398}, "sites": [["V", "1a", 0, 0, 0], ["V", "1d", 0.5, 0.5, 0.4886], ["Rh", "1a", 0, 0, 0.3376], ["Pt", "1a", 0, 0, 0.6542], ["Pt", "1d", 0.5, 0.5, 0.1636], ["Pt", "1d", 0.5, 0.5, 0.8382]], "relaxed_in": "r²SCAN", "starting_structure": "a calculated one from the Open Quantum Materials Database"}, "values": {"magnetic_order": "antiferromagnetic", "kind_of_order_is_decided_in_this_method": true, "net_moment_μB_per_formula_unit": 0.0, "site_moments_μB": {"V1": [1.07, -1.07], "Rh": [0.07, -0.07], "Pt1": [0.04, -0.04]}, "with_spin_orbit": {"sizes_of_spin_moments_μB": {"V": {"from": 0.0, "to": 1.05}}}, "without_it_on_the_same_k_points": {"sizes_of_spin_moments_μB": {"V": {"from": 0.0, "to": 1.08}}}, "list_of_orders": [{"order": "the ground state's order (spins opposed in all of the V1–V1 pairs at 2.72 Å, all at 3.73 Å and all at 8.40 Å)", "energy_meV_per_magnetic_atom": -27}, {"order": "spins opposed in all of the V1–V1 pairs at 2.72 Å, all at 3.73 Å and half at 8.40 Å", "energy_meV_per_magnetic_atom": -21}, {"order": "spins opposed in all of the V1–V1 pairs at 2.72 Å, all at 3.73 Å and none at 8.40 Å", "energy_meV_per_magnetic_atom": -19.4}, {"order": "spins opposed in all of the V1–V1 pairs at 2.72 Å, none at 3.73 Å and all at 8.40 Å (0.7 μB on V)", "energy_meV_per_magnetic_atom": -7.2}, {"order": "no moments", "energy_meV_per_magnetic_atom": 0}]}, "ground_state": {"method": "r²SCAN", "program": "dft", "energy_above_hull_meV_per_atom": 34}, "notes_on_the_results": {"notes": ["By their coarse meshes of k-points, the list's energies can be several meV off.", "Spins are opposed in all of the V1–V1 pairs at 2.72 Å and in all at 3.75 Å. The spins form alternating (111) layers, 2.1 Å apart. Only some starts reach its moments, and DFT often gives such a metal moments that the real one lacks, so this one's may not be real.", "This is the lowest state found from 12 collinear starts. The list's distances and energies, per magnetic atom, are from rougher runs with fewer k-points, on the structure relaxed from parallel spins. With the two compared states relaxed and with the full k-points, this state lies 28 meV per magnetic atom below the state without moments. The list leaves out further states, from −6.4 up. The atoms that count as magnetic here are half of the V."]}}